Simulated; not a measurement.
{"formula": "AgHgSI", "space_group": "Pmma", "property": "electronic permittivity and Born charges", "method": {"name": "HSE06 perturbation theory, with the ions held, on the structure from r²SCAN+rVV10", "program": "dft", "known_error": "In our tests of HSE06 on 19 crystals without moments, the electronic permittivity was typically 2% from the measured one, and at worst 35% too low."}, "notes": ["The indices and the reflectance, at normal incidence, hold well below the gap and above the vibrations, and the polarisability is by Clausius and Mossotti's relation. A single permittivity is a mean over directions, and the single index and the reflectance follow from the mean electronic permittivity. The principal indices are listed lowest first, and the birefringence is their spread.", "Tensors have x along a and y in the plane of a and b, and a Born tensor is that of the atom at its site's listed position, with a row for each direction of the field. An element's sites are numbered in the structure's order.", "The structure's stability wasn't tested in HSE06.", "The values leave out spin–orbit coupling.", "The remaining notes are on the crystal's structure and ground state.", "r²SCAN+rVV10 puts Cu's and Ag's filled d levels too high, so such a compound's gap is typically 0.6 to 1.1 eV too narrow, and can close."], "caution": "Some of these results are doubtful; see the notes after them.", "structure": {"cell": {"a": 9.77, "b": 4.659, "c": 10.083}, "sites": [["Ag", "4i", 0.0841, 0, 0.2859], ["Hg", "2b", 0, 0.5, 0], ["Hg", "2f", 0.25, 0.5, 0.7357], ["S", "4j", 0.006, 0.5, 0.7617], ["I", "2e", 0.25, 0, 0.0219], ["I", "2e", 0.25, 0, 0.5149]], "relaxed_in": "r²SCAN+rVV10", "starting_structure": "a measured one from the Crystallography Open Database"}, "values": {"electronic_permittivity": 5.67, "refractive_index": 2.38, "principal_refractive_indices": [2.301, 2.397, 2.442], "birefringence": 0.141, "reflectance_below_the_gap": 0.167, "electronic_polarisability_Å3_per_formula_unit": 16.7, "electronic_permittivity_tensor": [[5.75, 0, 0], [0, 5.29, 0], [0, 0, 5.96]], "born_charges_e": [{"site": "Ag", "mean": 1.21, "tensor": [[1.12, 0, 0.09], [0, 1.09, 0], [0.22, 0, 1.42]]}, {"site": "Hg1", "mean": 2.06, "tensor": [[2.07, 0, -0.49], [0, 1.83, 0], [0.14, 0, 2.27]]}, {"site": "Hg2", "mean": 2.05, "tensor": [[2.39, 0, 0], [0, 1.52, 0], [0, 0, 2.23]]}, {"site": "S", "mean": -1.56, "tensor": [[-1.76, 0, 0.25], [0, -1.21, 0], [0.23, 0, -1.7]]}, {"site": "I1", "mean": -1.83, "tensor": [[-2.1, 0, 0], [0, -1.88, 0], [0, 0, -1.52]]}, {"site": "I2", "mean": -1.57, "tensor": [[-1.07, 0, 0], [0, -1.23, 0], [0, 0, -2.41]]}]}, "ground_state": {"method": "r²SCAN+rVV10", "program": "dft", "energy_above_hull_meV_per_atom": 0, "magnetic_order": "none"}, "notes_on_the_results": {"notes": ["Those differ slightly, which adds to the error of any difference between the runs, and can by itself fail a check.", "The field's first k-mesh was too coarse, so HSE06's response is from a finer one."]}, "run_times": {"this_property": ["HSE06 single point (16 atoms, 12 k-points): 16 s on 16 vCPUs (AMD EPYC).", "HSE06 DFPT permittivity and Born charges with their ground state (16 atoms, 12 k-points): 17 min on 32 vCPUs (AMD EPYC).", "r²SCAN DFPT permittivity and Born charges with their ground state (16 atoms, 12 k-points): 57 s on 16 vCPUs (AMD EPYC).", "r²SCAN DFPT permittivity and Born charges with their ground state (16 atoms, 32 k-points, further k-points of its own for the field's response): 36 s on 16 vCPUs (AMD EPYC).", "HSE06 DFPT permittivity and Born charges with their ground state (16 atoms, 54 k-points, further k-points of its own for the field's response): 3.6 min on 32 vCPUs (AMD EPYC).", "Together these used 11 vCPU-hours."]}}